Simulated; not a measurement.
{"material": "RuO₂ on CdTe(110)", "family": "semiconductors under one contact", "design": {"semiconductor": "CdTe", "face": "(110)", "contact": "RuO2"}, "name": "RuO₂ on CdTe(110)", "semiconductor": "CdTe", "semiconductor_face": "(110)", "contact": "RuO2", "contact_structure": "rutile type", "contact_space_group": "P4_2/mnm", "spin": "none, so any magnetic order is left out", "terminating_element": null, "segregated_element": null, "method": "Periodic cells of alternating semiconductor and contact, each with two interfaces and its own orientation of the contact, which takes the strain. The learned potential PET-MAD chose each cell's endings and arrangement. Our DFT code then relaxed all but the semiconductor's middle in r²SCAN (PAW, 480 eV). A barrier joins r²SCAN's Fermi level to the bulk's HSE06 band edges through the electrostatic potential in that middle, with spin–orbit coupling in the valence edge. It and the interface energy are means of the cell's two interfaces. The interface energy is against the bulk semiconductor and the strained contact, whose strain energy is the learned potential's, at the chemical potentials given, which are in the middle of any range that is left free, and against the pure element for any added atoms. That with no reservoir has each cell at the potentials that favour it least, of those that the two crystals allow. A relaxation has settled once its forces are under 0.12 eV/Å and the next step promises under 0.03 eV, or once they are under 0.35 eV/Å and two steps have gained under 0.03 eV.", "check_against_measurements": {"summary": "The calculated electron barriers were compared with 84 published values, for cleanly laid metals and a few silicides on 16 semiconductors, and their difference between two semiconductors under one contact was 0.42 eV off (root mean square), or 0.38 eV without two partly finished cases. Diamond, SiC, GaN and ZnO were then set aside, as their barriers had been 0.6 to 1.2 eV off in separate checks of changing the contact, and on the other eleven it was 0.30 eV off, against 0.58 eV for predicting none, with barriers that were 0.16 eV too low on average, and nearly 0.4 eV on ZnS, ZnTe and CdTe. The difference between two contacts on one III–V crystal was worse than predicting none, and so was that between two nitrides or other such compounds on Si or Ge. On Ge, counting a later comparison, six of the seven contacts that were calculated under 0.35 eV measure 0.49 to 0.60. The ordered alloys, InAs, GaSb, AlSb, AlP, BP, BAs, BeTe, CdSe, the polar faces of CdS, compound contacts on any of these but Si and Ge, hole barriers, interface energies and the effect of changing the face are unchecked.", "properties": {"electron barrier": {"bar": "missed, with an error in a change of 0.42 eV, against a bar of 0.40 and 1.50 for predicting no change, once two partly finished cases are counted", "least_change_taken_as_resolved": "0.45 eV"}}, "failed": {"a barrier's change between two contacts on one III–V crystal": "an error in a change of 0.22 eV, against a bar of 0.40 and 0.17 for predicting no change", "a barrier's change between two nitrides or other such compounds on Si or Ge": "an error in a change of 0.36 eV, against a bar of 0.40 and 0.26 for predicting no change"}}, "notes": ["every interface is clean and at 0 K; the search lets the outer 3 to 4 Å of each crystal mix, which for a reactive metal can take up most or all of the contact, as that may be only 11 Å thick", "the search is short and can miss the lowest arrangement, and the barriers have no image lowering or band bending", "the k-mesh is shifted to leave out the zone's centre, so states at a band's very edge aren't sampled; a negative barrier means that the Fermi level lies in the band, and its size is rough", "VASP supplied the band edges' small steps from the k-mesh to the true extrema, and the spin–orbit shift"], "caution": "Some of these results are doubtful; see the notes after them.", "electron_barrier_eV": 0.51, "hole_barrier_eV": 0.73, "hse06_band_gap_eV": 1.24, "interface_energy_J_per_m2": 0.08, "interface_energy_with_no_reservoir_J_per_m2": 1.26, "values_are": "means over the cells", "cells_without_a_result": 0, "barrier_standard_error_eV": 0.56, "barrier_standard_error_is": "from the difference between a cell's two interfaces", "chemical_potentials_against_the_elements_eV": {"Cd": -0.57, "Te": -0.57, "Ru": -1.77, "O": -0.89}, "cells": [{"contact_face": "(110)", "contact_strains_percent": [3.6, -0.5], "area_angstrom2": 60.9, "formula": "Cd26O55Ru24Te22", "electron_barrier_eV": 0.59, "hole_barrier_eV": 0.66, "interface_energy_J_per_m2": 0.1, "rough_electron_barriers_at_the_semiconductors_upper_and_lower_faces_from_the_field_in_its_middle_eV": [0.1, 1.07], "depth_of_the_deepest_atom_whose_bonding_differs_from_the_bulks_angstrom": 4.5, "k_mesh": [4, 4, 1], "largest_force_eV_per_angstrom": 0.181, "relaxation_settled": true, "thickest_mixed_layer_angstrom": 2.0, "contact_atoms": 79, "contact_atoms_over_3.6_angstrom_from_the_semiconductors": 46, "structure_from_the_learned_potential": {"lattice_angstrom": [[0.0, 6.561, 0.0], [-9.278, 0.0, 0.0], [1.02, 0.625, 39.802]], "species": ["O", "O", "O", "Ru", "Ru", "O", "Ru", "Ru", "Ru", "Ru", "O", "O", "O", "O", "O", "O", "O", "O", "O", "O", "O", "Cd", "Cd", "Cd", "Cd", "Cd", "Te", "Te", "Te", "Te", "Cd", "Cd", "Te", "Te", "Cd", "Cd", "Te", "Te", "Cd", "Cd", "Te", "Te", "Cd", "Cd", "Te", "Te", "Cd", "Cd", "Te", "Te", "Cd", "Cd", "Te", "Te", "Cd", "Cd", "Te", "Te", "Cd", "Cd", "Cd", "Cd", "Te", "Te", "O", "Te", "Te", "Cd", "Cd", "Cd", "O", "O", "O", "O", "O", "O", "O", "O", "O", "O", "Ru", "Ru", "O", "O", "Ru", "Ru", "Ru", "Ru", "O", "O", "O", "O", "O", "O", "O", "O", "O", "Ru", "Ru", "Ru", "Ru", "Ru", "Ru", "O", "O", "O", "O", "O", "O", "O", "O", "O", "O", "O", "O", "Ru", "Ru", "Ru", "Ru", "Ru", "Ru", "O", "O", "O", "O", "O", "O"], "cartesian_positions_angstrom": [[-1.84, 1.817, -14.499], [-4.965, 1.814, -14.494], [-8.046, 1.82, -14.449], [-3.403, 1.801, -13.304], [-6.49, 1.816, -13.262], [-3.45, 6.356, -13.249], [-8.114, 5.105, -13.231], [-4.999, 5.097, -13.224], [-0.318, 1.821, -13.208], [-1.896, 5.102, -13.186], [-3.444, 3.817, -13.213], [-0.348, 6.363, -13.196], [-6.533, 6.373, -13.206], [-0.35, 3.83, -13.176], [-6.535, 3.817, -13.181], [-1.887, 1.749, -12.147], [-8.012, 1.81, -11.931], [-4.866, 1.788, -11.92], [-2.138, 5.118, -11.18], [-5.086, 5.106, -11.172], [-8.164, 5.14, -11.156], [-6.836, 0.183, -10.669], [-6.941, 3.467, -10.658], [-3.604, 3.449, -10.651], [-3.651, 0.17, -10.555], [-0.567, 5.539, -9.78], [-1.746, 1.797, -9.223], [-5.862, 1.85, -8.777], [-4.557, 5.139, -7.086], [-0.04, 4.939, -7.068], [-2.459, 3.284, -6.9], [-6.868, 3.584, -6.704], [-2.32, 1.64, -4.639], [-6.959, 1.64, -4.639], [0.0, 0.0, -4.639], [-4.639, 0.0, -4.639], [0.0, 4.92, -2.32], [-4.639, 4.92, -2.32], [-6.959, 3.28, -2.32], [-2.32, 3.28, -2.32], [-6.959, 1.64, 0.0], [-2.32, 1.64, 0.0], [-4.639, 0.0, 0.0], [0.0, 0.0, 0.0], [-4.639, 4.92, 2.32], [0.0, 4.92, 2.32], [-2.32, 3.28, 2.32], [-6.959, 3.28, 2.32], [-2.32, 1.64, 4.639], [-6.959, 1.64, 4.639], [0.0, 0.0, 4.639], [-4.639, 0.0, 4.639], [-0.009, 4.95, 7.01], [-4.623, 4.951, 7.015], [-6.951, 3.349, 6.883], [-2.318, 3.297, 6.904], [-6.935, 1.63, 9.159], [-2.332, 1.7, 9.235], [-0.022, 0.092, 9.3], [-4.61, 6.597, 9.338], [-2.258, 3.578, 11.381], [-6.958, 3.306, 11.38], [-9.17, 5.08, 11.758], [-4.681, 4.998, 11.863], [-2.238, 1.842, 12.64], [-7.603, 1.476, 13.485], [-2.118, 1.271, 14.388], [-5.333, 0.419, 14.467], [-8.812, 4.42, 14.552], [-5.086, 3.944, 14.575], [-7.092, 2.894, 14.934], [-3.824, 2.145, 14.957], [-0.947, 2.619, 15.043], [-4.05, 5.628, 15.659], [-7.014, 5.674, 15.782], [-0.806, 5.724, 15.806], [-2.372, 1.121, 16.966], [-5.515, 1.168, 16.99], [-8.578, 1.215, 17.026], [-5.47, 3.707, 17.041], [-2.392, 5.65, 17.044], [-7.061, 2.491, 17.059], [-8.594, 3.771, 17.084], [-2.416, 3.7, 17.09], [-3.919, 2.395, 17.092], [-8.578, 5.816, 17.098], [-0.851, 2.481, 17.118], [-5.509, 5.71, 17.126], [-0.873, 5.74, 18.278], [-3.937, 5.72, 18.279], [-7.033, 5.755, 18.324], [-3.948, 2.422, 18.99], [-7.036, 2.422, 18.974], [-0.848, 2.424, 19.013], [-2.402, 0.428, 20.242], [-5.488, 0.424, 20.242], [-8.587, 0.423, 20.24], [-3.942, 5.716, 20.239], [-7.039, 5.714, 20.259], [-0.861, 5.714, 20.236], [-2.4, 2.429, 20.225], [-5.494, 2.43, 20.211], [-8.578, 2.428, 20.222], [-2.4, 4.435, 20.229], [-5.491, 4.439, 20.231], [-8.585, 4.438, 20.232], [-3.952, 2.432, 21.437], [-7.032, 2.43, 21.448], [-0.847, 2.43, 21.444], [-3.944, 5.709, 22.188], [-7.042, 5.708, 22.197], [-0.854, 5.708, 22.185], [-2.395, 3.702, 23.39], [-5.489, 3.705, 23.394], [-8.575, 3.707, 23.393], [-3.943, 2.433, 23.375], [-7.03, 2.433, 23.396], [-0.839, 2.434, 23.38], [-2.398, 5.709, 23.417], [-5.491, 5.709, 23.414], [-8.59, 5.71, 23.419], [-2.394, 1.158, 23.396], [-5.489, 1.154, 23.398], [-8.574, 1.154, 23.398], [-3.952, 5.704, 24.645], [-7.043, 5.707, 24.648], [-0.855, 5.707, 24.663]]}, "structure_relaxed_in_r2scan": {"lattice_angstrom": [[0.0, 6.561, 0.0], [-9.278, 0.0, 0.0], [1.012, 0.595, 39.857]], "species": ["O", "O", "O", "Ru", "Ru", "O", "Ru", "Ru", "Ru", "Ru", "O", "O", "O", "O", "O", "O", "O", "O", "O", "O", "O", "Cd", "Cd", "Cd", "Cd", "Cd", "Te", "Te", "Te", "Te", "Cd", "Cd", "Te", "Te", "Cd", "Cd", "Te", "Te", "Cd", "Cd", "Te", "Te", "Cd", "Cd", "Te", "Te", "Cd", "Cd", "Te", "Te", "Cd", "Cd", "Te", "Te", "Cd", "Cd", "Te", "Te", "Cd", "Cd", "Cd", "Cd", "Te", "Te", "O", "Te", "Te", "Cd", "Cd", "Cd", "O", "O", "O", "O", "O", "O", "O", "O", "O", "O", "Ru", "Ru", "O", "O", "Ru", "Ru", "Ru", "Ru", "O", "O", "O", "O", "O", "O", "O", "O", "O", "Ru", "Ru", "Ru", "Ru", "Ru", "Ru", "O", "O", "O", "O", "O", "O", "O", "O", "O", "O", "O", "O", "Ru", "Ru", "Ru", "Ru", "Ru", "Ru", "O", "O", "O", "O", "O", "O"], "cartesian_positions_angstrom": [[-1.851, 1.829, -14.53], [-4.958, 1.835, -14.607], [-8.055, 1.834, -14.496], [-3.468, 1.82, -13.324], [-6.444, 1.84, -13.3], [-3.462, 6.388, -13.284], [-8.11, 5.118, -13.284], [-4.998, 5.115, -13.283], [-0.317, 1.84, -13.263], [-1.899, 5.118, -13.241], [-3.458, 3.831, -13.258], [-0.353, 6.388, -13.236], [-6.516, 6.403, -13.262], [-0.354, 3.85, -13.228], [-6.518, 3.831, -13.246], [-1.909, 1.821, -12.237], [-8.008, 1.841, -12.036], [-4.861, 1.818, -11.889], [-2.119, 5.151, -11.228], [-5.083, 5.113, -11.206], [-8.145, 5.139, -11.2], [-6.818, 0.195, -10.746], [-6.88, 3.487, -10.697], [-3.566, 3.491, -10.67], [-3.646, 0.162, -10.562], [-0.535, 5.541, -9.834], [-1.742, 1.803, -9.246], [-5.942, 1.819, -8.767], [-4.552, 5.116, -7.07], [-0.042, 4.966, -7.081], [-2.427, 3.294, -6.896], [-6.893, 3.586, -6.716], [-2.32, 1.64, -4.639], [-6.959, 1.64, -4.639], [0.0, 0.0, -4.639], [-4.639, 0.0, -4.639], [0.0, 4.92, -2.32], [-4.639, 4.92, -2.32], [-6.959, 3.28, -2.32], [-2.32, 3.28, -2.32], [-6.959, 1.64, 0.0], [-2.32, 1.64, 0.0], [-4.639, 0.0, 0.0], [0.0, 0.0, 0.0], [-4.639, 4.92, 2.32], [0.0, 4.92, 2.32], [-2.32, 3.28, 2.32], [-6.959, 3.28, 2.32], [-2.32, 1.64, 4.639], [-6.959, 1.64, 4.639], [0.0, 0.0, 4.639], [-4.639, 0.0, 4.639], [-0.004, 4.949, 7.012], [-4.609, 4.958, 7.024], [-6.94, 3.358, 6.874], [-2.313, 3.287, 6.912], [-6.919, 1.637, 9.148], [-2.314, 1.703, 9.253], [-0.002, 0.092, 9.304], [-4.599, 6.603, 9.359], [-2.24, 3.582, 11.406], [-6.946, 3.309, 11.375], [-9.154, 5.085, 11.762], [-4.673, 4.994, 11.867], [-2.24, 1.84, 12.657], [-7.564, 1.497, 13.499], [-2.118, 1.305, 14.406], [-5.298, 0.44, 14.492], [-8.812, 4.431, 14.594], [-5.102, 3.974, 14.617], [-7.099, 2.899, 14.927], [-3.819, 2.175, 14.971], [-0.935, 2.626, 15.057], [-4.038, 5.638, 15.694], [-7.042, 5.666, 15.795], [-0.82, 5.713, 15.848], [-2.384, 1.125, 17.018], [-5.524, 1.153, 17.007], [-8.588, 1.206, 17.051], [-5.487, 3.725, 17.075], [-2.406, 5.658, 17.068], [-7.062, 2.479, 17.095], [-8.603, 3.774, 17.116], [-2.416, 3.707, 17.124], [-3.932, 2.411, 17.118], [-8.582, 5.817, 17.127], [-0.855, 2.475, 17.145], [-5.531, 5.718, 17.133], [-0.886, 5.738, 18.311], [-3.951, 5.713, 18.309], [-7.047, 5.742, 18.367], [-3.966, 2.421, 18.999], [-7.049, 2.412, 18.993], [-0.852, 2.417, 19.027], [-2.415, 0.425, 20.255], [-5.501, 0.426, 20.255], [-8.596, 0.422, 20.26], [-3.957, 5.694, 20.249], [-7.051, 5.693, 20.28], [-0.865, 5.695, 20.251], [-2.409, 2.411, 20.233], [-5.506, 2.412, 20.224], [-8.592, 2.41, 20.243], [-2.412, 4.407, 20.239], [-5.505, 4.405, 20.246], [-8.596, 4.407, 20.26], [-3.962, 2.418, 21.449], [-7.05, 2.419, 21.476], [-0.855, 2.418, 21.476], [-3.953, 5.704, 22.188], [-7.056, 5.705, 22.205], [-0.865, 5.705, 22.193], [-2.406, 3.718, 23.382], [-5.502, 3.719, 23.388], [-8.589, 3.715, 23.414], [-3.953, 2.427, 23.359], [-7.041, 2.425, 23.415], [-0.859, 2.427, 23.407], [-2.409, 5.708, 23.429], [-5.503, 5.705, 23.431], [-8.6, 5.704, 23.445], [-2.407, 1.136, 23.395], [-5.501, 1.132, 23.399], [-8.589, 1.137, 23.426], [-3.958, 5.704, 24.664], [-7.049, 5.707, 24.672], [-0.874, 5.707, 24.684]]}}, {"contact_face": "(100)", "contact_strains_percent": [5.6, 3.6], "area_angstrom2": 60.9, "formula": "Cd25O58Ru24Te26", "electron_barrier_eV": 0.44, "hole_barrier_eV": 0.81, "interface_energy_J_per_m2": 0.06, "rough_electron_barriers_at_the_semiconductors_upper_and_lower_faces_from_the_field_in_its_middle_eV": [-0.57, 1.44], "k_mesh": [4, 4, 1], "largest_force_eV_per_angstrom": 0.054, "relaxation_settled": true, "thickest_mixed_layer_angstrom": 1.3, "contact_atoms": 82, "contact_atoms_over_3.6_angstrom_from_the_semiconductors": 49, "structure_from_the_learned_potential": {"lattice_angstrom": [[4.639, 6.561, 0.0], [-4.639, 6.561, 0.0], [-1.738, 1.614, 43.083]], "species": ["O", "O", "O", "O", "O", "O", "O", "O", "Ru", "Ru", "Ru", "Ru", "O", "O", "O", "O", "O", "O", "O", "O", "Cd", "Cd", "Te", "Te", "O", "Te", "Te", "Cd", "Te", "Cd", "Cd", "Te", "Te", "Te", "Cd", "Cd", "Te", "Te", "Cd", "Cd", "Te", "Te", "Cd", "Cd", "Te", "Te", "Cd", "Cd", "Te", "Te", "Cd", "Cd", "Te", "Te", "Cd", "Cd", "Te", "Te", "Cd", "Cd", "Te", "Cd", "Te", "Cd", "Cd", "Cd", "Te", "Te", "O", "Te", "Te", "Cd", "Cd", "O", "O", "O", "O", "O", "O", "O", "O", "Ru", "Ru", "Ru", "Ru", "O", "O", "O", "O", "O", "O", "O", "O", "Ru", "Ru", "Ru", "Ru", "O", "O", "O", "O", "O", "O", "O", "O", "Ru", "Ru", "Ru", "Ru", "O", "O", "O", "O", "O", "O", "O", "O", "Ru", "Ru", "Ru", "Ru", "O", "O", "O", "O", "O", "O", "O", "O", "Ru", "Ru", "Ru", "Ru"], "cartesian_positions_angstrom": [[-0.988, 6.731, -17.328], [-0.986, 10.022, -17.327], [-0.997, 3.444, -17.296], [3.645, 6.754, -17.292], [-3.314, 8.376, -16.853], [1.342, 5.108, -16.84], [1.303, 8.387, -16.833], [-3.298, 5.088, -16.836], [0.422, 6.704, -16.054], [0.416, 10.06, -16.042], [0.445, 3.473, -16.032], [-4.19, 6.716, -16.031], [-0.37, 11.68, -15.234], [-0.354, 5.081, -15.225], [-0.396, 8.372, -15.068], [-0.185, 1.81, -14.989], [1.805, 3.356, -14.529], [-2.801, 6.813, -14.499], [1.59, 6.952, -14.402], [1.55, 9.858, -14.329], [2.73, 5.245, -13.589], [-1.817, 4.972, -13.529], [-3.31, 8.365, -13.468], [0.658, 8.374, -13.421], [-1.482, 8.47, -12.662], [0.329, 4.935, -11.658], [0.174, 11.735, -11.668], [-1.792, 9.907, -10.898], [2.26, 8.418, -9.505], [0.167, 6.555, -9.276], [4.434, 6.71, -9.266], [-2.293, 8.037, -8.985], [0.028, 11.529, -6.981], [-0.009, 4.905, -6.942], [-2.289, 9.933, -6.881], [-2.327, 3.208, -7.061], [-2.32, 8.201, -4.639], [2.32, 8.201, -4.639], [-4.639, 6.561, -4.639], [0.0, 6.561, -4.639], [0.0, 11.481, -2.32], [0.0, 4.92, -2.32], [-2.32, 9.841, -2.32], [-2.32, 3.28, -2.32], [-2.32, 8.201, 0.0], [2.32, 8.201, 0.0], [-4.639, 6.561, 0.0], [0.0, 6.561, 0.0], [0.0, 11.481, 2.32], [0.0, 4.92, 2.32], [-2.32, 9.841, 2.32], [-2.32, 3.28, 2.32], [-2.32, 8.201, 4.639], [2.32, 8.201, 4.639], [-4.639, 6.561, 4.639], [0.0, 6.561, 4.639], [0.018, 11.49, 7.018], [0.014, 4.97, 7.013], [-2.31, 9.879, 6.879], [-2.282, 3.333, 6.864], [2.334, 8.176, 9.158], [-0.082, 6.687, 9.26], [-2.436, 8.231, 9.259], [-0.065, 13.026, 9.408], [2.49, 3.815, 10.966], [-1.654, 3.241, 11.267], [0.185, 5.29, 11.75], [0.287, 11.439, 11.783], [-1.119, 1.949, 13.005], [1.118, 1.779, 13.867], [1.735, 8.34, 13.921], [3.356, 4.976, 14.21], [-1.322, 5.163, 14.286], [2.064, 3.255, 14.678], [-2.573, 6.88, 14.718], [2.339, 6.808, 14.901], [2.253, 9.914, 14.908], [0.344, 8.338, 15.491], [0.116, 1.782, 15.513], [0.261, 5.086, 15.677], [0.219, 11.61, 15.707], [1.0, 3.455, 16.522], [-3.65, 6.68, 16.53], [1.032, 6.697, 16.536], [1.011, 10.0, 16.542], [-2.75, 8.35, 17.281], [-2.72, 5.084, 17.314], [1.926, 5.051, 17.314], [1.913, 8.353, 17.327], [-0.4, 6.719, 17.784], [-0.408, 9.976, 17.8], [-0.388, 3.437, 17.807], [4.246, 6.703, 17.818], [-1.26, 5.077, 18.62], [-1.283, 8.347, 18.61], [3.374, 5.058, 18.627], [3.373, 8.349, 18.626], [-2.124, 6.713, 19.446], [-2.127, 9.983, 19.451], [2.518, 6.712, 19.454], [-2.117, 3.431, 19.451], [0.203, 5.073, 19.897], [0.196, 8.348, 19.893], [0.202, 11.625, 19.899], [0.204, 1.789, 19.902], [1.049, 6.712, 20.728], [1.051, 9.987, 20.727], [-3.587, 6.709, 20.732], [1.05, 3.428, 20.733], [-2.736, 5.068, 21.566], [-2.736, 8.349, 21.569], [1.902, 5.071, 21.566], [1.901, 8.351, 21.566], [-0.417, 6.71, 22.003], [-0.415, 9.989, 22.001], [4.223, 6.71, 22.003], [-0.417, 3.43, 22.004], [-1.268, 5.066, 22.84], [-1.265, 8.349, 22.839], [3.372, 5.068, 22.836], [3.37, 8.351, 22.839], [-2.113, 6.706, 23.675], [-2.114, 9.992, 23.67], [2.526, 6.716, 23.674], [-2.119, 3.431, 23.677], [0.2, 5.072, 24.112], [0.198, 8.355, 24.118], [0.197, 11.625, 24.115], [0.197, 1.788, 24.112], [1.055, 6.72, 24.946], [1.038, 9.993, 24.956], [-3.587, 6.702, 24.944], [1.043, 3.43, 24.939]]}, "structure_relaxed_in_r2scan": {"lattice_angstrom": [[4.639, 6.561, 0.0], [-4.639, 6.561, 0.0], [-1.731, 1.614, 43.059]], "species": ["O", "O", "O", "O", "O", "O", "O", "O", "Ru", "Ru", "Ru", "Ru", "O", "O", "O", "O", "O", "O", "O", "O", "Cd", "Cd", "Te", "Te", "O", "Te", "Te", "Cd", "Te", "Cd", "Cd", "Te", "Te", "Te", "Cd", "Cd", "Te", "Te", "Cd", "Cd", "Te", "Te", "Cd", "Cd", "Te", "Te", "Cd", "Cd", "Te", "Te", "Cd", "Cd", "Te", "Te", "Cd", "Cd", "Te", "Te", "Cd", "Cd", "Te", "Cd", "Te", "Cd", "Cd", "Cd", "Te", "Te", "O", "Te", "Te", "Cd", "Cd", "O", "O", "O", "O", "O", "O", "O", "O", "Ru", "Ru", "Ru", "Ru", "O", "O", "O", "O", "O", "O", "O", "O", "Ru", "Ru", "Ru", "Ru", "O", "O", "O", "O", "O", "O", "O", "O", "Ru", "Ru", "Ru", "Ru", "O", "O", "O", "O", "O", "O", "O", "O", "Ru", "Ru", "Ru", "Ru", "O", "O", "O", "O", "O", "O", "O", "O", "Ru", "Ru", "Ru", "Ru"], "cartesian_positions_angstrom": [[-1.003, 6.717, -17.308], [-0.999, 10.037, -17.307], [-1.006, 3.451, -17.278], [3.634, 6.743, -17.275], [-3.326, 8.37, -16.869], [1.326, 5.1, -16.851], [1.296, 8.386, -16.854], [-3.316, 5.089, -16.85], [0.42, 6.687, -16.069], [0.418, 10.067, -16.063], [0.447, 3.466, -16.044], [-4.193, 6.72, -16.041], [-0.372, 11.689, -15.225], [-0.359, 5.068, -15.214], [-0.405, 8.366, -15.079], [-0.208, 1.808, -15.006], [1.803, 3.358, -14.552], [-2.807, 6.812, -14.522], [1.599, 6.943, -14.429], [1.555, 9.863, -14.348], [2.729, 5.239, -13.594], [-1.837, 4.986, -13.539], [-3.295, 8.367, -13.494], [0.669, 8.37, -13.466], [-1.494, 8.471, -12.684], [0.328, 4.909, -11.635], [0.183, 11.742, -11.629], [-1.775, 9.887, -10.9], [2.27, 8.432, -9.516], [0.2, 6.55, -9.284], [4.444, 6.731, -9.259], [-2.27, 8.03, -8.966], [0.028, 11.534, -6.97], [-0.005, 4.908, -6.936], [-2.286, 9.936, -6.883], [-2.33, 3.212, -7.072], [-2.32, 8.201, -4.639], [2.32, 8.201, -4.639], [-4.639, 6.561, -4.639], [0.0, 6.561, -4.639], [0.0, 11.481, -2.32], [0.0, 4.92, -2.32], [-2.32, 9.841, -2.32], [-2.32, 3.28, -2.32], [-2.32, 8.201, 0.0], [2.32, 8.201, 0.0], [-4.639, 6.561, 0.0], [0.0, 6.561, 0.0], [0.0, 11.481, 2.32], [0.0, 4.92, 2.32], [-2.32, 9.841, 2.32], [-2.32, 3.28, 2.32], [-2.32, 8.201, 4.639], [2.32, 8.201, 4.639], [-4.639, 6.561, 4.639], [0.0, 6.561, 4.639], [0.018, 11.487, 7.012], [0.014, 4.971, 7.012], [-2.315, 9.868, 6.884], [-2.286, 3.327, 6.862], [2.357, 8.16, 9.139], [-0.056, 6.67, 9.277], [-2.418, 8.21, 9.244], [-0.044, 13.001, 9.416], [2.415, 3.724, 11.062], [-1.752, 3.216, 11.3], [0.128, 5.249, 11.737], [0.229, 11.381, 11.76], [-1.173, 1.95, 13.019], [1.127, 1.791, 13.918], [1.714, 8.347, 13.971], [3.343, 5.009, 14.263], [-1.339, 5.159, 14.345], [2.068, 3.272, 14.678], [-2.565, 6.891, 14.724], [2.34, 6.823, 14.934], [2.262, 9.91, 14.944], [0.324, 8.347, 15.506], [0.114, 1.793, 15.53], [0.272, 5.104, 15.682], [0.236, 11.609, 15.706], [1.01, 3.472, 16.56], [-3.639, 6.68, 16.567], [1.04, 6.706, 16.573], [1.023, 10.003, 16.578], [-2.75, 8.356, 17.318], [-2.726, 5.083, 17.356], [1.917, 5.063, 17.36], [1.906, 8.355, 17.364], [-0.408, 6.713, 17.787], [-0.415, 9.99, 17.8], [-0.399, 3.454, 17.805], [4.235, 6.69, 17.814], [-1.253, 5.082, 18.626], [-1.281, 8.351, 18.603], [3.382, 5.062, 18.632], [3.377, 8.353, 18.619], [-2.114, 6.718, 19.469], [-2.116, 9.982, 19.474], [2.528, 6.719, 19.474], [-2.109, 3.429, 19.472], [0.215, 5.073, 19.883], [0.204, 8.351, 19.876], [0.216, 11.63, 19.884], [0.216, 1.791, 19.886], [1.047, 6.717, 20.738], [1.05, 9.987, 20.735], [-3.588, 6.714, 20.742], [1.05, 3.428, 20.742], [-2.739, 5.073, 21.579], [-2.744, 8.349, 21.584], [1.899, 5.074, 21.579], [1.894, 8.349, 21.579], [-0.423, 6.71, 21.985], [-0.424, 9.992, 21.98], [4.217, 6.71, 21.985], [-0.425, 3.432, 21.986], [-1.271, 5.067, 22.83], [-1.266, 8.354, 22.829], [3.371, 5.068, 22.826], [3.368, 8.356, 22.828], [-2.101, 6.708, 23.686], [-2.106, 9.992, 23.681], [2.539, 6.713, 23.684], [-2.115, 3.43, 23.689], [0.208, 5.069, 24.086], [0.21, 8.36, 24.087], [0.209, 11.622, 24.086], [0.206, 1.793, 24.082], [1.06, 6.721, 24.94], [1.041, 9.992, 24.955], [-3.581, 6.7, 24.939], [1.045, 3.429, 24.936]]}}], "notes_on_the_results": {"notes": ["at electron barriers under 0.12 eV the Fermi level is inside r²SCAN's own conduction band, whose electrons may hold the barrier up", "at hole barriers under −0.04 eV the Fermi level is inside r²SCAN's own valence band, whose holes may hold the barrier up", "in 1 of its 2 cells the two crystals have mixed, so the interface isn't abrupt: the barrier there is that of the mixed layer found, and not of the contact's own crystal and face, and the interface energy includes the heat of that reaction, as far as this thin cell and short search let it go", "the search could add or remove atoms at the chemical potentials given, as if from a reservoir, and the interface energy includes what that gained; had the two crystals been their only source, with pure elements left over, the same cells would give 1.26 J/m², or less if those elements reacted in turn", "the calculated gap is 0.2 to 0.4 eV narrower than the measured one"]}, "run_times": ["structure search with the learned potential PET-MAD, 4 runs (118 to 201 atoms): 631 to 1,136 s each on 16 vCPUs (AMD EPYC, Intel Xeon).", "r²SCAN relaxation in our DFT code, 2 runs (127 to 133 atoms): 174 to 586 s each on 16 vCPUs (AMD EPYC, Intel Xeon).", "r²SCAN single point in our DFT code (127 atoms): 611 s on 16 vCPUs (AMD EPYC).", "r²SCAN single point in our DFT code (133 atoms): 218 s on 16 vCPUs (AMD EPYC)."]}